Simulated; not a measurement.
{"formula": "Ba2Pd4AgIn3", "space_group": "P-4m2", "property": "optical response and colour of a metal", "method": {"name": "r²SCAN", "program": "dft", "known_error": "In our tests on 21 metals, its reflectance near 633 nm missed the measured one by 4 percentage points in the median, but by 19 to 28 in copper, TiN and AuAl₂, and in an earlier test by 38 in VN."}, "notes": ["The spectrum is that of independent particles, without local fields or spin–orbit coupling. The free electrons' damping isn't calculated, but taken as 0.1 eV. The transitions between bands are smeared by 0.1 eV, and their lifetimes, which would smooth peaks and dips, are left out.", "A reflectance is a flat surface's at normal incidence, and the colour is that of its mirror reflection in daylight. They and ε are means over polarisations. The film is free-standing and has that mean ε, and the sunlight is AM1.5G. The sphere is far smaller than the wavelength, and a value for a range is a mean over photon energy.", "The lowest plasmon is taken as the first energy at which ε₁ rises through zero with an ε₂ under 2, or under 5 if that zero is sharp. The strongest peak of energy loss can lie far higher. Over 8 eV ε₁ often grazes zero, so the plasmon can be many eV wide, and another zero could have counted. Its energy hasn't been tested against measurement."], "structure": {"cell": {"a": 4.771, "c": 10.694}, "sites": [["Ba", "2g", 0, 0.5, 0.2469], ["Pd", "1a", 0, 0, 0], ["Pd", "1b", 0.5, 0.5, 0], ["Pd", "2g", 0, 0.5, 0.6308], ["Ag", "1c", 0.5, 0.5, 0.5], ["In", "1d", 0, 0, 0.5], ["In", "2g", 0, 0.5, 0.8834]], "relaxed_in": "r²SCAN", "starting_structure": "a calculated one from the Alexandria database"}, "values": {"unscreened_plasma_energy_of_free_electrons_eV": 4.19, "least_unscreened_plasma_energy_over_polarisations_eV": 3.11, "polarisation_of_plasmon_and_onset": "across c", "lowest_plasmon_eV": 9.24, "interband_onset_eV": null, "reflectance_percent": {"450 nm": 42, "550 nm": 57, "633 nm": 65, "650 nm": 64}, "permittivity_at_633_nm": {"ε1": -9.0, "ε2": 12}, "interband_ε2": {"0.5 eV": 55, "0.75 eV": 48, "1 eV": 34, "1.25 eV": 23, "1.5 eV": 17, "2 eV": 10, "3 eV": 7.6, "5 eV": 3.7}, "plasmonic_quality_−ε1/ε2_at_633_nm": 0.78, "colour_CIELAB": {"L*": 80, "a*": 3, "b*": 14, "C*": 14}, "sunlight_absorbed_by_an_opaque_piece_percent": 36, "daylight_through_a_10_nm_film_percent": 43, "width_of_hyperbolic_range_eV": 0.0, "absorption_of_a_small_sphere_in_water_um2_per_um3": {"400 to 700 nm": 30, "700 to 1350 nm": 5.8}, "mean_interband_ε2_from_800_to_2500_nm": 34}, "ground_state": {"method": "r²SCAN", "program": "dft", "energy_above_hull_meV_per_atom": 49, "magnetic_order": "none"}, "notes_on_the_results": {"notes": ["The free electrons' plasma energy is 4.19 eV (4.6 across c and 3.1 along c). The plasmon is given for light polarised across c, where the crystal conducts best. That polarisation's ε₁ first rises through zero at 5.65 eV, but with an ε₂ of 2.8 that is too damped to count as a plasmon. With such a loss a zero counts only if its width is under a fifth of its energy, and this one's width is 1.90 eV. The lowest zero that is sharp, or has little loss, is the plasmon at 9.24 eV.", "Up to 8 eV, the mean ε₂ of the transitions between bands has a local peak of 3.5 at 6.2 eV. For light polarised across c, the ε₂ of the transitions between bands is already over 1 at 0.3 eV, the lowest energy that is looked at, so no onset is given. A clear window, in which it stays under 1 just above the plasmon, is looked for only where the plasmon lies under 5 eV.", "The absorption of a small sphere of it in water has no strong, clear peak between 0.5 and 5 eV, but rises to 89 μm² per μm³ by 5 eV. The sphere's plasmon needs ε₁ near −3.5 and a small ε₂.", "From 7.21 eV to 7.80 eV, ε₁ is negative for one polarisation and positive for another, and that is the widest of several such stretches. But to count as hyperbolic it has to be larger in size than ε₂ in both, and no such range is 0.05 eV wide. Within that stretch it comes nearest at 7.60 eV, where ε is −0.27 + 3.0i across c and 0.13 + 2.9i along c."]}, "run_times": {"this_property": ["r²SCAN single point with independent-particle optics (10 atoms, 256 k-points, 128-point k-mesh for the optics, 177 bands, k·p interpolation between the k-points): 2.8 min on 4 vCPUs (AMD EPYC)."]}}